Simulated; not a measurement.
{"formula": "BaSr2Te3", "space_group": "P-3m1", "property": "electronic permittivity and Born charges", "method": {"name": "HSE06 perturbation theory, with the ions held, on the structure from r²SCAN+rVV10", "program": "dft", "known_error": "In our tests of HSE06 on 19 crystals without moments, the electronic permittivity was typically 2% from the measured one, and at worst 35% too low."}, "notes": ["The indices and the reflectance, at normal incidence, hold well below the gap and above the vibrations, and the polarisability is by Clausius and Mossotti's relation. A single permittivity is a mean over directions, and the single index and the reflectance follow from the mean electronic permittivity. The principal indices are listed lowest first, and the birefringence is their spread.", "Tensors have x along a and y in the plane of a and b, and a Born tensor is that of the atom at its site's listed position, with a row for each direction of the field. An element's sites are numbered in the structure's order.", "The structure's stability wasn't tested in HSE06.", "The values leave out spin–orbit coupling.", "The remaining notes are on the crystal's structure and ground state.", "The gap in r²SCAN+rVV10 is typically 20 to 30% too narrow, by our tests.", "With spin–orbit coupling a gap in r²SCAN+rVV10 is usually too narrow, so it needn't be nearer the real one than the gap without."], "caution": "Some of these results are doubtful; see the notes after them.", "structure": {"cell": {"a": 4.794, "c": 11.76}, "sites": [["Ba", "1a", 0, 0, 0], ["Sr", "2d", "1/3", "2/3", 0.3389], ["Te", "1b", 0, 0, 0.5], ["Te", "2d", "1/3", "2/3", 0.8218]], "relaxed_in": "r²SCAN+rVV10", "starting_structure": "a calculated one from the Open Quantum Materials Database"}, "values": {"electronic_permittivity": 5.32, "refractive_index": 2.31, "principal_refractive_indices": [2.305, 2.305, 2.309], "birefringence": 0.004, "reflectance_below_the_gap": 0.156, "electronic_polarisability_Å3_per_formula_unit": 33.0, "electronic_permittivity_tensor": [[5.31, 0, 0], [0, 5.31, 0], [0, 0, 5.33]], "born_charges_e": [{"site": "Ba", "mean": 2.52, "tensor": [[2.47, 0, 0], [0, 2.47, 0], [0, 0, 2.6]]}, {"site": "Sr", "mean": 2.38, "tensor": [[2.4, 0, 0], [0, 2.4, 0], [0, 0, 2.34]]}, {"site": "Te1", "mean": -2.39, "tensor": [[-2.41, 0, 0], [0, -2.41, 0], [0, 0, -2.35]]}, {"site": "Te2", "mean": -2.44, "tensor": [[-2.43, 0, 0], [0, -2.43, 0], [0, 0, -2.47]]}]}, "ground_state": {"method": "r²SCAN+rVV10", "program": "dft", "energy_above_hull_meV_per_atom": 6, "magnetic_order": "none"}, "notes_on_the_results": {"notes": ["Those differ slightly, which adds to the error of any difference between the runs, and can by itself fail a check.", "The field's k-mesh was a little too coarse. So HSE06's response is corrected by two thirds of the change that r²SCAN shows from that mesh to a converged one, since HSE06's electronic permittivity changed by about that share in our tests. Uncorrected, the mean electronic permittivity is 5.26."]}, "run_times": {"this_property": ["HSE06 single point (6 atoms, 36 k-points): 10 s on 16 vCPUs (AMD EPYC).", "HSE06 DFPT permittivity and Born charges with their ground state (6 atoms, 36 k-points): 5.9 min on 16 vCPUs (AMD EPYC).", "r²SCAN DFPT permittivity and Born charges with their ground state (6 atoms, 36 k-points): 51 s on 4 vCPUs (AMD EPYC).", "r²SCAN DFPT permittivity and Born charges with their ground state (6 atoms, 72 k-points, further k-points of its own for the field's response): 19 s on 4 vCPUs (AMD EPYC).", "Together these used 1.7 vCPU-hours."]}}